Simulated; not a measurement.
{"material": "Rb2LaNb2O7", "space_group": "Cmcm (63)", "method": "Plane-wave PAW DFT in our DFT code, on a perfect, fully ordered crystal, which may really be disordered, or stable only at another pressure or temperature. The main method, r²SCAN, relaxed it at 0 K within its space group, and searched its primitive cell for a lower electronic or magnetic state. Its Fermi surface is in r²SCAN, PBEsol, LAK (the meta-GGA of Lebeda, Aschebrock and Kümmel), HSE06 and r²SCAN with spin–orbit coupling, all from that structure and any moments, with no further search. Spin–orbit coupling is left out unless it's named. The interpolated bands were cut into sheets at a row of energies, for a thermal mean at 295 K, and Chambers's formula was summed over the electrons' semiclassical orbits on them, without magnetic breakdown. Except in any section on phonons, the scattering isn't calculated. Every state is assumed to have either the same mean free path λ or the same relaxation time, whose size then cancels from the weak-field Hall coefficient. In r²SCAN with spin–orbit coupling the sheets are the program's coarser ones, since the run with the usual ones failed. The Hall tensors for assumed scattering in r²SCAN, PBEsol, LAK, HSE06 and r²SCAN with spin–orbit coupling, at 295 and 0 K, and any bands' parts of them, come instead from further runs, in which our own code summed the weak-field limit of Chambers's formula over the sheets' triangles, with no orbits. Those sheets were cut at the usual accuracy.", "definitions": "The Hall tensor R is that of E = (R B) × J, and is negative for electrons. Its mean is a third of its trace. The Hall density is 1/|eR|, from that mean, and counts the carriers only for a single round pocket. ρλ is the resistivity times an equal path, and its mean is that of the mean conductivity. The Hall mobility is the size of the mean R over the mean resistivity, so in an anisotropic metal it mixes directions. It's left out where the anisotropy is extreme, or puts it above the mobility for every choice of axes. The ballistic conductance is per area of the named plane. x lies along a, y in the plane of a and b, and z at right angles to both.", "tests": "Our tests, as shares of a Hall tensor's largest component (or of 0.5e-10 m³/C, if that is more), for assumed scattering: in the main method, finer meshes and sheets moved about 4,000 metals' tensors at 0 K by a median 0.3%, about one in 100 by over 10%, and the worst by 56%. Our own sum over the triangles stands in for the orbits where the usual sheets failed, where ρλ differs over tenfold between directions, or where the tensors at 0 and 295 K lie very far apart. In PBEsol, VASP with BoltzTraP2 repeated 131 cells of up to 8 atoms within a median 2.5% for equal paths and 5% for equal times, though a tenth were over about 20% off, and the worst 73%. The finer settings moved the mean transverse magnetoresistance at 100 T nm by a median 0.3% of itself and up to 20%, where it's over 0.001%. HSE06's k-mesh is twice as coarse as the others', and neither it nor the phonons' meshes were tested.", "lab_check": "Our Hall coefficients missed their lab check, which was fixed beforehand for equal paths. In 15 nonmagnetic compounds at room temperature, two of them silicides and none an aluminide, the main method's differed from the measured ones by a median 59%, with one sign wrong, and 5 of 14 elements' signs were wrong too. For equal times the compounds' differed by 57%, with no sign wrong. With the phonons' own scattering they differed by 39%, with no sign wrong, in the 14 that gave a value. Most of the measurements are of films or were read off figures, and three doubtful ones were left out. Other studies of three of our worst misses, which we looked for only afterwards, differ from those used by up to tenfold and lie nearer to ours, so these figures may overstate our errors up to twofold.", "doubts": ["Some of these results are doubtful; see the notes after them."], "with_the_phonons'_scattering": "Its phonons weren't calculated, so its stability is unchecked too.", "Hall_coefficient_at_295_K_for_assumed_scattering_1e-10_m3_C": {"r²SCAN": {"equal_mean_free_paths": {"field along a": -11.4, "field along b": -6.1, "field along c": -5.62, "mean": -7.69}, "equal_relaxation_times": {"field along a": -11.3, "field along b": 17.6, "field along c": 13.4, "mean": 6.55}}, "PBEsol": {"equal_mean_free_paths": {"field along a": -11.3, "field along b": -5.99, "field along c": -5.87, "mean": -7.74}, "equal_relaxation_times": {"field along a": -11.3, "field along b": 19.3, "field along c": 14.8, "mean": 7.61}}, "LAK": {"equal_mean_free_paths": {"field along a": -11.4, "field along b": -6.04, "field along c": -5.71, "mean": -7.71}, "equal_relaxation_times": {"field along a": -11.3, "field along b": 16.8, "field along c": 12.4, "mean": 5.96}}, "HSE06": {"equal_mean_free_paths": {"field along a": -11.4, "field along b": -6.61, "field along c": -5.3, "mean": -7.75}, "equal_relaxation_times": {"field along a": -11.3, "field along b": 13.0, "field along c": 12.4, "mean": 4.72}}, "r²SCAN with spin–orbit coupling": {"equal_mean_free_paths": {"field along a": -11.4, "field along b": -6.55, "field along c": -5.12, "mean": -7.68}, "equal_relaxation_times": {"field along a": -11.3, "field along b": 15.5, "field along c": 13.4, "mean": 5.86}}}, "its_mean_for_equal_paths": {"sign": "All 5 methods with a value have it negative, though they share that assumption.", "range_across_methods_1e-10_m3_C": 0.07, "as_percent_of_their_mean_size": 0.91, "equal_times_give_the_opposite_sign_in": ["r²SCAN", "PBEsol", "LAK", "HSE06", "r²SCAN with spin–orbit coupling"]}, "by_band_in_r²SCAN_for_equal_paths": {"about": "The bands near the Fermi level, upwards in energy, but for those with next to no part. Two that a screw axis sticks together on a face of the zone count as one.", "bands": [{"percent_of_the_conductivity": 100.0, "part_of_the_mean_Hall_coefficient_1e-10_m3_C": -7.69}]}, "magnetoresistance": {"about": "The rise of the resistivity in a field, in % and to no finer than 0.001, for equal paths. It depends only on the field times the path. A mean is over fields and currents along x, y and z. These values have no lab check.", "transverse_mean": {"r²SCAN": {"100 T nm": 0.52, "1000 T nm": 30.0}, "PBEsol": {"100 T nm": 0.54, "1000 T nm": 31.0}, "LAK": {"100 T nm": 0.51, "1000 T nm": 30.0}, "HSE06": {"100 T nm": 0.49, "1000 T nm": 30.0}, "r²SCAN with spin–orbit coupling": {"100 T nm": 0.51, "1000 T nm": 29.0}}, "longitudinal_mean": {"r²SCAN": {"100 T nm": 0.81, "1000 T nm": 20.0}, "PBEsol": {"100 T nm": 0.88, "1000 T nm": 25.0}, "LAK": {"100 T nm": 0.73, "1000 T nm": 17.0}, "HSE06": {"100 T nm": 0.046, "1000 T nm": 1.3}, "r²SCAN with spin–orbit coupling": {"100 T nm": 0.32, "1000 T nm": 14.0}}, "in_r²SCAN_at_100_T_nm": {"field along x": {"current along x": 2.4, "current along y": 0.01, "current along z": 0.01}, "field along y": {"current along x": 1.6, "current along y": 0.0, "current along z": 0.0}, "field along z": {"current along x": 1.5, "current along y": 0.0, "current along z": 0.0}}}, "Fermi_surface": {"r²SCAN": {"rho_lambda_1e-16_ohm_m2": {"along a": 248000.0, "along b": 33.7, "along c": 32.1, "mean": 49.3}, "mean_speed_1e5_m_s": 5.71, "ballistic_conductance_1e15_S_m2": {"(001)": 0.199, "(100)": 0.00192, "(010)": 0.193, "(110)": 0.187, "(101)": 0.193, "(011)": 0.191, "(111)": 0.188}}, "PBEsol": {"rho_lambda_1e-16_ohm_m2": {"along a": 123000.0, "along b": 33.7, "along c": 32.1, "mean": 49.3}, "mean_speed_1e5_m_s": 5.51, "ballistic_conductance_1e15_S_m2": {"(001)": 0.2, "(100)": 0.00265, "(010)": 0.194, "(110)": 0.188, "(101)": 0.194, "(011)": 0.19, "(111)": 0.187}}, "LAK": {"rho_lambda_1e-16_ohm_m2": {"along a": 293000.0, "along b": 33.7, "along c": 32.1, "mean": 49.3}, "mean_speed_1e5_m_s": 5.65, "ballistic_conductance_1e15_S_m2": {"(001)": 0.199, "(100)": 0.00179, "(010)": 0.192, "(110)": 0.186, "(101)": 0.192, "(011)": 0.192, "(111)": 0.189}}, "HSE06": {"rho_lambda_1e-16_ohm_m2": {"along a": 617000.0, "along b": 33.7, "along c": 32.1, "mean": 49.3}, "mean_speed_1e5_m_s": 7.12, "ballistic_conductance_1e15_S_m2": {"(001)": 0.199, "(100)": 0.00125, "(010)": 0.192, "(110)": 0.186, "(101)": 0.193, "(011)": 0.192, "(111)": 0.188}}, "r²SCAN with spin–orbit coupling": {"rho_lambda_1e-16_ohm_m2": {"along a": 363000.0, "along b": 33.7, "along c": 32.1, "mean": 49.3}, "mean_speed_1e5_m_s": 5.67, "ballistic_conductance_1e15_S_m2": {"(001)": 0.199, "(100)": 0.00157, "(010)": 0.192, "(110)": 0.186, "(101)": 0.193, "(011)": 0.191, "(111)": 0.188}}}, "at_0_K": {"Hall_coefficient_1e-10_m3_C": {"r²SCAN": {"equal_mean_free_paths": {"field along a": -11.3, "field along b": -6.01, "field along c": -5.72, "mean": -7.7}, "equal_relaxation_times": {"field along a": -11.3, "field along b": 17.3, "field along c": 13.3, "mean": 6.45}}, "PBEsol": {"equal_mean_free_paths": {"field along a": -11.3, "field along b": -6.15, "field along c": -5.74, "mean": -7.74}, "equal_relaxation_times": {"field along a": -11.2, "field along b": 19.1, "field along c": 15.0, "mean": 7.64}}, "LAK": {"equal_mean_free_paths": {"field along a": -11.3, "field along b": -6.09, "field along c": -5.69, "mean": -7.71}, "equal_relaxation_times": {"field along a": -11.3, "field along b": 16.7, "field along c": 12.5, "mean": 5.96}}, "HSE06": {"equal_mean_free_paths": {"field along a": -11.4, "field along b": -6.63, "field along c": -5.29, "mean": -7.75}, "equal_relaxation_times": {"field along a": -11.3, "field along b": 13.6, "field along c": 13.2, "mean": 5.17}}, "r²SCAN with spin–orbit coupling": {"equal_mean_free_paths": {"field along a": -11.4, "field along b": -6.61, "field along c": -5.07, "mean": -7.68}, "equal_relaxation_times": {"field along a": -11.3, "field along b": 15.2, "field along c": 13.5, "mean": 5.8}}}, "largest_change_of_a_component_with_finer_meshes_and_sheets_in_r²SCAN": {"equal_mean_free_paths": {"1e-10_m3_C": 0.029, "percent_of_the_largest_component": 0.3}, "equal_relaxation_times": {"1e-10_m3_C": 0.25, "percent_of_the_largest_component": 1.4}}}, "copper_calculated_likewise": {"Hall_coefficient_at_295_K_1e-10_m3_C": {"with_the_phonons'_scattering": {"r²SCAN": -0.399, "PBEsol": -0.389, "RPBE": -0.477}, "equal_mean_free_paths": {"r²SCAN": -0.357, "PBEsol": -0.358, "LAK": -0.35, "HSE06": -0.375}, "equal_relaxation_times": {"r²SCAN": -0.452, "PBEsol": -0.453, "LAK": -0.444, "HSE06": -0.472}}, "transverse_magnetoresistance_at_100_T_nm_percent": {"r²SCAN": 0.027, "PBEsol": 0.027, "LAK": 0.027, "HSE06": 0.028}}, "structure_in_r²SCAN": {"conventional_cell": {"lengths_A": [22.4253, 5.7057, 5.6924], "angles_deg": [90.0, 90.0, 90.0]}, "primitive_vectors_A": [[11.2126, -2.8529, 0.0], [11.2126, 2.8529, 0.0], [0.0, 0.0, 5.6924]], "fractional_sites": [["Rb", 0.9575, 0.4263, 0.25], ["Rb", 0.0425, 0.5737, 0.75], ["Rb", 0.5737, 0.0425, 0.25], ["Rb", 0.4263, 0.9575, 0.75], ["La", 0.7606, 0.2394, 0.25], ["La", 0.2394, 0.7606, 0.75], ["Nb", 0.3447, 0.8421, 0.25], ["Nb", 0.6553, 0.1579, 0.75], ["Nb", 0.1579, 0.6553, 0.25], ["Nb", 0.8421, 0.3447, 0.75], ["O", 0.1976, 0.8024, 0.25], ["O", 0.8024, 0.1976, 0.75], ["O", 0.0879, 0.0879, 0.0], ["O", 0.9121, 0.9121, 0.5], ["O", 0.9121, 0.9121, 0.0], ["O", 0.0879, 0.0879, 0.5], ["O", 0.4272, 0.4272, 0.0], ["O", 0.5728, 0.5728, 0.5], ["O", 0.5728, 0.5728, 0.0], ["O", 0.4272, 0.4272, 0.5], ["O", 0.4516, 0.8991, 0.25], ["O", 0.5484, 0.1009, 0.75], ["O", 0.1009, 0.5484, 0.25], ["O", 0.8991, 0.4516, 0.75]]}, "notes_on_the_results": {"doubts": ["In HSE06 the program warned of a possible lower state, with a gap or unpaired spins, though true metals can get that warning too. None was searched for.", "The mean Hall coefficient's sign depends on the scattering: r²SCAN's for equal paths is the opposite of that for equal times, and so may be wrong.", "In r²SCAN its ρλ differs 7700-fold between directions, so a polycrystal's Hall coefficient can lie far from this mean.", "In r²SCAN, PBEsol, LAK, HSE06 and r²SCAN with spin–orbit coupling it conducts so poorly in some direction that the Hall components with the current or the Hall voltage along it, and so their mean, may be numerically unsure."]}, "run_times": ["relaxation of the crystal in our DFT code, with no result as it ran out of memory: 1,138 s on 32 vCPUs (Intel Xeon).", "r²SCAN relaxation of the crystal, with a search for lower electronic states, in our DFT code (24 atoms): 478 s on 60 vCPUs (AMD EPYC).", "r²SCAN Fermi sheets at 295 K, with their orbits in a magnetic field, in our DFT code (24 atoms): 224 s on 16 vCPUs (Intel Xeon).", "r²SCAN Fermi sheets at 0 K, with their orbits in a magnetic field, in our DFT code, 2 runs (24 atoms): 93 to 559 s each on 16 vCPUs (AMD EPYC, Intel Xeon).", "PBEsol Fermi sheets at 295 K, with their orbits in a magnetic field, in our DFT code (24 atoms): 74 s on 16 vCPUs (AMD EPYC).", "PBEsol Fermi sheets at 0 K, with their orbits in a magnetic field, in our DFT code (24 atoms): 88 s on 16 vCPUs (AMD EPYC).", "LAK Fermi sheets at 295 K, with their orbits in a magnetic field, in our DFT code (24 atoms): 98 s on 16 vCPUs (AMD EPYC).", "LAK Fermi sheets at 0 K, with their orbits in a magnetic field, in our DFT code (24 atoms): 186 s on 16 vCPUs (Intel Xeon).", "HSE06 Fermi sheets at 295 K, with their orbits in a magnetic field, in our DFT code (24 atoms): 2,475 s on 16 vCPUs (Intel Xeon).", "HSE06 Fermi sheets at 0 K, with their orbits in a magnetic field, in our DFT code (24 atoms): 1,927 s on 16 vCPUs (Intel Xeon).", "r²SCAN with spin–orbit coupling Fermi sheets at 295 K, with their orbits in a magnetic field, in our DFT code, in which at least one calculation stopped for want of memory, 2 runs: 263 to 535 s each on 16 vCPUs (AMD EPYC, Intel Xeon).", "r²SCAN with spin–orbit coupling Fermi sheets at 295 K, with their orbits in a magnetic field, in our DFT code (24 atoms): 174 s on 32 vCPUs (AMD EPYC).", "r²SCAN with spin–orbit coupling Fermi sheets at 0 K, with their orbits in a magnetic field, in our DFT code, in which at least one calculation stopped for want of memory: 286 s on 16 vCPUs (AMD EPYC).", "r²SCAN with spin–orbit coupling Fermi sheets at 0 K, with their orbits in a magnetic field, in our DFT code (24 atoms): 414 s on 32 vCPUs (AMD EPYC 9755).", "r²SCAN Fermi sheets at 295 K, for the sum over their triangles, in our DFT code (24 atoms): 491 s on 16 vCPUs (Intel Xeon).", "PBEsol Fermi sheets at 295 K, for the sum over their triangles, in our DFT code (24 atoms): 149 s on 16 vCPUs (AMD EPYC).", "LAK Fermi sheets at 295 K, for the sum over their triangles, in our DFT code (24 atoms): 387 s on 16 vCPUs (Intel Xeon).", "HSE06 Fermi sheets at 295 K, for the sum over their triangles, in our DFT code (24 atoms): 3,441 s on 16 vCPUs (Intel Xeon).", "r²SCAN with spin–orbit coupling Fermi sheets at 295 K, for the sum over their triangles, in our DFT code, in which at least one calculation stopped for want of memory: 831 s on 16 vCPUs (Intel Xeon).", "r²SCAN with spin–orbit coupling Fermi sheets at 295 K, for the sum over their triangles, in our DFT code (24 atoms): 560 s on 32 vCPUs (AMD EPYC).", "r²SCAN Fermi sheets at 0 K, for the sum over their triangles, in our DFT code (24 atoms): 174 s on 16 vCPUs (AMD EPYC)."]}